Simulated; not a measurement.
{"formula": "Co4B2S6O25", "space_group": "P-1", "property": "electric field gradients and quadrupole couplings", "method": {"name": "r²SCAN+U (U = 2.3 eV on Co)", "program": "dft", "known_error": "In our tests on 74 crystals, none a known magnet or with a U, 83 quadrupole couplings lay typically 10% from the measured ones, but small ones can be far off, and in four salts with nearly degenerate d orbitals Fe's Mössbauer splittings were mostly 1.6 to 3 times too large."}, "notes": ["The gradients are for atoms at rest. Vzz is the tensor's principal value of largest size. A coupling is the size of eQVzz/h, for the isotope's tabulated quadrupole moment Q (Stone, IAEA, INDC(NDS)-0833, 2021). A site's number counts its element's sites in the structure's order.", "The gradients are those of the magnetic state, whose order, uneven filling of the orbitals or slight distortion can give a site a gradient or an asymmetry that the structure's symmetry forbids. Where it makes a site's atoms differ, the largest is given. An NQR line leaves out the hyperfine field of that order, which would split it.", "The remaining notes are on the crystal's structure and ground state.", "The crystal's structure is within 0.1 Å of space group P-3.", "In our tests on oxides, the gap in r²SCAN with a U missed measured ones by 0.5 eV on average, and was about as often too wide as too narrow.", "r²SCAN+U can choose the wrong magnetic order, or give one to a crystal that really has none.", "With a U, an order of the d orbitals can distort a crystal far more than it really does."], "caution": "The crystal's structure or ground state is in some doubt; see the notes after the results.", "structure": {"cell": {"a": 7.583, "b": 7.963, "c": 8.014, "alpha": 60.22, "beta": 89.96, "gamma": 89.93}, "sites": [["Co", "2i", 0.0493, 0.6663, 0.6654], ["Co", "2i", 0.4459, 0.6665, 0.6652], ["B", "2i", 0.1779, 0.9993, 0.9997], ["S", "2i", 0.2514, 0.0421, 0.3087], ["S", "2i", 0.2514, 0.3081, 0.6486], ["S", "2i", 0.2511, 0.6458, 0.0411], ["O", "1a", 0, 0, 0], ["O", "2i", 0.0902, 0.5785, 0.1552], ["O", "2i", 0.0911, 0.1577, 0.2618], ["O", "2i", 0.0908, 0.2601, 0.5814], ["O", "2i", 0.2478, 0.5142, 0.6015], ["O", "2i", 0.248, 0.6001, 0.882], ["O", "2i", 0.2478, 0.8813, 0.5123], ["O", "2i", 0.2591, 0.1927, 0.8658], ["O", "2i", 0.2586, 0.8645, 0.9404], ["O", "2i", 0.2596, 0.9405, 0.1917], ["O", "2i", 0.4114, 0.155, 0.2712], ["O", "2i", 0.4123, 0.2693, 0.575], ["O", "2i", 0.4117, 0.5718, 0.1532]], "relaxed_in": "r²SCAN+U (U = 2.3 eV on Co)", "starting_structure": "a calculated one from the Open Quantum Materials Database"}, "values": {"sites": {"Co1": {"Vzz_1e21_V_per_m2": 8.92, "asymmetry": 0.4, "isotope": "59Co", "quadrupole_coupling_size_MHz": 90.6, "highest_NQR_line_MHz": 19.1}, "Co2": {"Vzz_1e21_V_per_m2": 8.95, "asymmetry": 0.46, "isotope": "59Co", "quadrupole_coupling_size_MHz": 90.8, "highest_NQR_line_MHz": 19.0}, "B": {"Vzz_1e21_V_per_m2": -0.91, "asymmetry": 0.03, "Vzz_axis": "along a (towards a neighbouring O)", "isotope": "11B", "quadrupole_coupling_size_MHz": 0.894, "highest_NQR_line_MHz": 0.447}, "S1": {"Vzz_1e21_V_per_m2": 2.37, "asymmetry": 0.76, "isotope": "33S", "quadrupole_coupling_size_MHz": 3.98, "highest_NQR_line_MHz": 2.18}, "S2": {"Vzz_1e21_V_per_m2": 2.3, "asymmetry": 0.61, "isotope": "33S", "quadrupole_coupling_size_MHz": 3.87, "highest_NQR_line_MHz": 2.05}, "S3": {"Vzz_1e21_V_per_m2": 2.36, "asymmetry": 0.6, "isotope": "33S", "quadrupole_coupling_size_MHz": 3.95, "highest_NQR_line_MHz": 2.09}, "O1": {"Vzz_1e21_V_per_m2": 13.6, "asymmetry": 0.0, "isotope": "17O", "quadrupole_coupling_size_MHz": 8.41, "highest_NQR_line_MHz": 2.52}, "O2": {"Vzz_1e21_V_per_m2": 14.2, "asymmetry": 0.15, "isotope": "17O", "quadrupole_coupling_size_MHz": 8.76, "highest_NQR_line_MHz": 2.62}, "O3": {"Vzz_1e21_V_per_m2": 14.1, "asymmetry": 0.17, "isotope": "17O", "quadrupole_coupling_size_MHz": 8.74, "highest_NQR_line_MHz": 2.61}, "O4": {"Vzz_1e21_V_per_m2": 14.1, "asymmetry": 0.17, "isotope": "17O", "quadrupole_coupling_size_MHz": 8.74, "highest_NQR_line_MHz": 2.61}, "O5": {"Vzz_1e21_V_per_m2": 14.1, "asymmetry": 0.27, "isotope": "17O", "quadrupole_coupling_size_MHz": 8.75, "highest_NQR_line_MHz": 2.59}, "O6": {"Vzz_1e21_V_per_m2": 14.1, "asymmetry": 0.25, "isotope": "17O", "quadrupole_coupling_size_MHz": 8.72, "highest_NQR_line_MHz": 2.58}, "O7": {"Vzz_1e21_V_per_m2": 14.1, "asymmetry": 0.26, "isotope": "17O", "quadrupole_coupling_size_MHz": 8.72, "highest_NQR_line_MHz": 2.58}, "O8": {"Vzz_1e21_V_per_m2": 16.2, "asymmetry": 0.44, "isotope": "17O", "quadrupole_coupling_size_MHz": 10.0, "highest_NQR_line_MHz": 2.9}, "O9": {"Vzz_1e21_V_per_m2": 16.2, "asymmetry": 0.44, "isotope": "17O", "quadrupole_coupling_size_MHz": 10.0, "highest_NQR_line_MHz": 2.91}, "O10": {"Vzz_1e21_V_per_m2": 16.2, "asymmetry": 0.44, "isotope": "17O", "quadrupole_coupling_size_MHz": 10.0, "highest_NQR_line_MHz": 2.91}, "O11": {"Vzz_1e21_V_per_m2": 14.2, "asymmetry": 0.1, "isotope": "17O", "quadrupole_coupling_size_MHz": 8.79, "highest_NQR_line_MHz": 2.63}, "O12": {"Vzz_1e21_V_per_m2": 14.2, "asymmetry": 0.1, "isotope": "17O", "quadrupole_coupling_size_MHz": 8.79, "highest_NQR_line_MHz": 2.63}, "O13": {"Vzz_1e21_V_per_m2": 14.2, "asymmetry": 0.08, "isotope": "17O", "quadrupole_coupling_size_MHz": 8.81, "highest_NQR_line_MHz": 2.64}}}, "ground_state": {"method": "r²SCAN+U", "program": "dft", "energy_above_hull_meV_per_atom": 0, "magnetic_order": "ferrimagnetic"}, "notes_on_the_results": {"notes": ["By Löwdin's projections, B's p orbital along the axis of Vzz holds 0.59 electrons, and the two across it 0.56 each on average. These counts move charge from anions to cations, so they compare only between sites with like neighbours, and to about 0.03 electron. In our tests an imbalance of under 0.2 electron followed the gradient poorly.", "The remaining notes are on the crystal's structure and ground state.", "The crystal's relaxation began in space group P-3 with 37 atoms in the primitive cell, and didn't keep that symmetry.", "Its opposed Co moments are equal, as in an antiferromagnet, and it counts as ferrimagnetic only because no symmetry relates their sites.", "The electrons with a U may settle in several states, and this is the lowest that a search found in this cell."]}, "run_times": {"this_property": ["r²SCAN+U single point with electric field gradients (37 atoms, 120 k-points, spin-polarised): 1.8 min on 16 vCPUs (AMD EPYC).", "r²SCAN+U single point (37 atoms, 120 k-points, spin-polarised): 2.0 min on 16 vCPUs (AMD EPYC).", "Together these used 61 vCPU-minutes."]}}